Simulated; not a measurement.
{"formula": "Sr4Zn3F14", "space_group": "P-62m", "property": "surface energy and band edges", "of": {"face": "(1 1 -2 1)", "terminations": ["2 F, with F at 0.10 Å beneath it as cut", "F, with SrF2 at 0.61 Å beneath it as cut"]}, "method": {"name": "r²SCAN on a slab", "program": "dft"}, "notes": ["Those differ slightly, which adds to the error of any difference between the runs, and can by itself fail a check.", "The cut parts a slightly buckled plane of atoms, and a face that ends in the whole plane can have very different values.", "The slab's two sides differ, so its energy and stress are their means, and any pair of numbers is in the order of the terminations.", "The slab is bare and stoichiometric. A learned potential (PET-OMat) chose its cut.", "The remaining notes are on the crystal's structure and ground state.", "The gap of a halide in r²SCAN is typically 25 to 35% too narrow, by our tests."], "caution": "Some of these results are doubtful; see the notes after them.", "values": {"mean_surface_energy_J_per_m2": null, "ionisation_energy_eV": null, "electron_affinity_eV": null}, "structure": {"cell": {"a": 6.763, "c": 7.115}, "sites": [["Sr", "2c", "1/3", "2/3", 0], ["Sr", "2e", 0, 0, 0.2382], ["Zn", "3g", 0.4582, 0, 0.5], ["F", "2d", "1/3", "2/3", 0.5], ["F", "3f", 0.7333, 0, 0], ["F", "3g", 0.7586, 0, 0.5], ["F", "6i", 0.3903, 0, 0.2325]], "relaxed_in": "r²SCAN", "starting_structure": "a measured one from the Crystallography Open Database", "slab": {"atoms": 126, "thickness_A": 18.3, "surface_cell": {"a": 9.82, "b": 9.82, "gamma": 106.7}}}, "ground_state": {"method": "r²SCAN", "program": "dft", "energy_above_hull_meV_per_atom": 6, "magnetic_order": "none"}, "notes_on_the_results": {"notes": ["As cut, the slab has an electric field inside, from a polar cut or from charge that passes between its sides, and it wasn't relaxed. Another termination of this face needn't have one. Such a field tilts a slab's levels, and makes its energy depend on its thickness. So its figures are unreliable, and none is given as a value.", "The cut breaks 16.3 Sr–F (2.48 to 2.66 Å) and 4.3 Zn–F (1.96 to 2.03 Å) bonds per nm², besides 2.2 Zn–F (2.69 Å) contacts, for the two new faces together.", "The remaining notes are on the crystal's structure and ground state.", "The crystal's relaxation began in space group Cm with 21 atoms in the primitive cell, and ended within 0.03 Å of the higher symmetry of space group P-62m."], "on_the_method": {"known_error": "None applies, since it gives no value."}}, "run_times": {"this_property": ["The learned potential PET-OMat, first guess at the structure, which DFT may not use (21 atoms): 11 s on 4 vCPUs (Intel Xeon).", "The learned potential PET-OMat, screening and relaxations of candidate slabs, 4 runs (at most 128 atoms): from 45 s (1 face) to 8.3 min (13 faces) on 16 vCPUs, summing to 12 min.", "r²SCAN single point, 16 runs: from 15 s (21 atoms, 72 k-points) to 8.9 min (126 atoms, 36 k-points, cell with vacuum) on 16 vCPUs (AMD EPYC), summing to 29 min.", "r²SCAN single point, 5 runs: from 22 s (21 atoms, 36 k-points) to 37 s (42 atoms, 4 k-points, cell with vacuum) on 4 vCPUs (AMD EPYC), summing to 2.4 min.", "r²SCAN relaxation in a fixed cell, 6 runs (cell with vacuum): from 51 s (42 atoms, 9 k-points, 9 steps) to 3.1 min (126 atoms, 6 k-points, 8 steps) on 16 vCPUs (AMD EPYC), summing to 9.0 min.", "r²SCAN single point with band energies, 3 runs (cell with vacuum): from 76 s (63 atoms, 9 k-points, bands at 20 k-points) to 3.9 min (126 atoms, 6 k-points, bands at 14 k-points) on 16 vCPUs (AMD EPYC), summing to 6.9 min.", "r²SCAN single point with band energies (21 atoms, 3×3×3 k-mesh, bands at 1 k-point): 18 s on 4 vCPUs (AMD EPYC).", "HSE06 single point with band energies (21 atoms, 3×3×3 k-mesh, bands at 4 k-points): 50 s on 16 vCPUs (AMD EPYC).", "HSE06 single point, 3 runs (4 k-points, cell with vacuum): from 12 min (42 atoms) to 99 min (84 atoms) on 16 vCPUs (AMD EPYC), summing to 2.1 h.", "r²SCAN single point, 2 runs (63 atoms, cell with vacuum): 70 s (9 k-points) and 4.8 min (64 k-points) on 16 vCPUs (AMD EPYC).", "Together these used 51 vCPU-hours.", "These runs were for 6 cuts of its faces together."]}}